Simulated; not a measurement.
{"formula": "CoGa4Al", "space_group": "I4/mcm", "property": "Bader charges", "method": {"name": "r²SCAN, with Bader's analysis of the density", "program": "our DFT code", "known_error": "In our tests on over 100 crystals, our DFT code's and VASP's mean charges of an element differed by 0.01 e in the median, and by about 0.3 e at most, in perchlorates, where our DFT code's match a calculation with all the electrons."}, "notes": ["A Bader charge is not an oxidation state: in a salt it's usually smaller, and in an alloy it also counts how the atoms share the space.", "Our own script averages the atoms' charges, and gives any maximum of the density on a bond between two like atoms of a non-metal or metalloid to those atoms.", "Electrons between the atoms, as in an electride, count as an atom's unless the density has a maximum there.", "The remaining notes are on the crystal's structure and ground state.", "r²SCAN puts the magnetic metals Cr, Fe and Co too low in energy beside many of their compounds, so one that has been made can seem unstable, most of all where that element is among its competing phases."], "structure": {"cell": {"a": 6.283, "c": 9.33}, "sites": [["Co", "4a", 0, 0, 0.25], ["Ga", "16l", 0.1554, 0.6554, 0.1441], ["Al", "4c", 0, 0, 0]], "relaxed_in": "r²SCAN", "starting_structure": "a calculated one from the Alexandria database"}, "values": {"mean_charges_e": {"Co": -1.44, "Ga": -0.06, "Al": 1.68}, "mean_basin_volumes_Å3": {"Co": 16.8, "Ga": 16.9, "Al": 7.8}}, "ground_state": {"method": "r²SCAN", "program": "our DFT code", "energy_above_hull_meV_per_atom": 36, "magnetic_order": "none"}, "run_times": {"this_property": ["Our DFT code, r²SCAN single point with Bader charges (12 atoms, 8×8×8 k-mesh): 35 s on 4 vCPUs (AMD EPYC)."]}}